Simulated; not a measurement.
{"material": "amorphous SiO₂/largely crystalline HfO₂ with an oxide layer of 75% Li and 25% Eu", "family": "dipole layers between amorphous silica and largely crystalline hafnia", "design": {"dopant": "Li", "codopant": "Eu", "share": 25}, "added_cations_1e14_per_cm2": {"Eu": 1.81, "Li": 5.44}, "method": "Learned potentials made this structure. NEP89 quenched the two films, and PET-MAD relaxed them, and then, with every mass set to 25 u, melted the middle of the stack at 5000 K, held it at 3200 K for 4.5 ps, cooled it to 1400 K in 9 ps and then to 100 K, and relaxed it. r²SCAN in VASP at 420 eV (PAW, Γ point, dipole correction) then relaxed it for up to 12 steps, towards 0.12 eV/Å. Atoms tagged 0 stayed where the potentials put them, and those tagged 2 moved as one body. A threshold shift is the vacuum step of a blank, which is the same stack with a layer of HfO₂, less this stack's. The learned potential is poor for open 4f shells, so it melted Y in place of Eu, and only the DFT relaxation tells the two apart. There Eu is trivalent, with its 4f electrons held in the core, so their levels are left out of the gap. Our DFT code has no PAW file of Eu, Gd or Yb with 4f in the core, so VASP calculated these cells. The undoped ones are our DFT code's.", "check_against_measurements": "This method missed its check: for six elements, differences between mean shifts were 0.32 V off, where 0.25 was allowed and predicting no change gives 0.44. That supports a large change's direction, and not its size. The other quantities are unchecked. No measured shift was compared for Eu. No measured shift was compared for Li.", "limits": "There is no silicon channel, gate metal or fixed charge, and the layer was put at the interface by hand. The potentials have no explicit long-range electrostatics. PET-MAD's energies favour large dipoles more than r²SCAN's do, so it probably exaggerates differences between layers. The slab's free faces can set its gap. The melt's height is fixed by an assumed volume for each oxide, which the added thickness mostly repeats.", "note": "This is one small glass. Its step scatters from glass to glass by 0.6 to 1.2 V, depending on the layer, so only the mean of many is a prediction. A state's shares are of its weight inside VASP's PAW spheres, and another division would give other shares.", "zero_of_the_shifts": "The blank only adds HfO₂ to HfO₂, which should shift nothing, yet its vacuum step lies 0.26 ± 0.05 V from that of the stack with no layer, for an unknown cause. So the zero of these shifts is unsure by about that much, and those from the blank were mostly more negative than the measured ones.", "threshold_shift_of_all_cells_V": {"mean": -0.708, "standard_error": 0.075, "cells": 128, "mean_from_the_stack_with_no_layer": -0.443}, "r2SCAN": {"vacuum_step_hafnia_less_silica_eV": -0.925, "slab_gap_eV": 4.525, "highest_filled_state_shares": {"O": 0.95, "Si": 0.0, "Hf": 0.05, "Li": 0.0, "Eu": 0.0}, "lowest_empty_state_shares": {"O": 0.14, "Si": 0.0, "Hf": 0.85, "Li": 0.0, "Eu": 0.0}, "threshold_shift_V": -1.003, "largest_force_left_eV_per_angstrom": 0.066, "dopants": {"Eu": {"effective_coordination_number": 5.37, "oxygen_bond_angstrom": 2.312, "share_of_its_oxygens_on_Si": 0.56, "share_of_its_oxygens_on_Hf": 0.56}, "Li": {"effective_coordination_number": 3.18, "oxygen_bond_angstrom": 1.974, "share_of_its_oxygens_on_Si": 0.53, "share_of_its_oxygens_on_Hf": 0.68}}, "Si_O_Si_bridges": 43, "oxygens_on_one_Si": 11, "O_O_bonds": 0}, "structure_from_the_learned_potentials": {"cell_angstrom": [10.5, 10.5, 28.0], "elements": "O O O O Si O O Si Si Si O O Si O O O O Si Si O O O O O Si Si O Si O O O O O Si Si Si O Si Si Si Si O O O O O O Si O O O O O O O O O O Si Si Si O O Si O O Si O O O Si O O O O O Hf O O Hf O O O O Hf O O O O O O O Hf O Hf O Hf O O Hf O O Hf Hf Hf Hf O Hf Hf O O Hf O O Hf O O O O O O Hf Hf O Hf O O O O O Hf Hf Hf O O Hf O Hf O O Hf O O O O O Li O Li O Eu Li Eu O Li Li O Li", "tags": "10110100000110001001000101100101011111111000110110010101111011101001000121111222212212211111221112221112111221121212212121112112121222221221122211111111111111", "positions_angstrom": [[3.272, 3.899, 11.31], [8.428, 9.501, 7.472], [1.282, 2.41, 9.625], [0.029, 6.658, 12.93], [6.46, 1.243, 5.996], [8.556, 7.818, 11.893], [7.334, 5.438, 5.713], [0.918, 10.482, 6.51], [5.293, 10.36, 8.241], [8.407, 6.592, 6.171], [3.147, 2.494, 6.079], [6.331, 9.178, 11.948], [7.713, 9.006, 11.127], [2.041, 4.934, 6.049], [6.105, 4.55, 7.963], [6.341, 0.931, 7.588], [5.144, 10.257, 9.847], [0.314, 2.493, 8.323], [7.405, 8.448, 8.168], [2.096, 10.331, 9.936], [0.814, 1.424, 7.233], [8.409, 8.034, 5.341], [5.873, 8.886, 7.779], [4.716, 5.493, 9.961], [0.693, 5.272, 6.917], [5.148, 10.336, 11.499], [3.29, 1.482, 11.262], [3.574, 0.929, 6.124], [9.287, 2.164, 8.716], [5.222, 2.934, 10.033], [3.861, 0.274, 7.6], [4.001, 9.608, 12.397], [2.281, 0.068, 5.612], [0.836, 9.574, 9.301], [0.347, 8.01, 13.856], [9.311, 6.35, 11.853], [3.942, 6.215, 12.539], [0.916, 6.555, 9.717], [9.065, 1.205, 10.142], [5.273, 2.701, 14.484], [0.403, 0.514, 13.299], [7.872, 6.982, 7.663], [10.147, 10.115, 5.562], [5.003, 0.852, 5.326], [8.066, 0.073, 10.818], [0.62, 8.124, 9.924], [0.218, 3.897, 7.582], [4.429, 2.614, 11.534], [9.443, 1.092, 13.775], [9.927, 5.966, 6.146], [1.153, 6.205, 8.145], [4.878, 4.038, 15.415], [7.592, 0.254, 5.336], [1.602, 0.71, 14.355], [3.555, 4.084, 8.09], [5.592, 1.326, 11.904], [2.187, 6.147, 10.577], [4.513, 3.105, 13.132], [1.853, 1.268, 10.662], [6.264, 4.364, 6.331], [3.568, 5.465, 11.142], [10.158, 0.085, 9.701], [10.03, 5.916, 10.396], [4.898, 4.13, 9.003], [8.917, 2.416, 11.218], [6.743, 2.852, 5.881], [3.355, 4.049, 6.464], [8.548, 4.972, 12.204], [0.94, 9.397, 7.714], [4.732, 4.597, 5.776], [8.635, 9.6, 5.863], [7.509, 8.291, 9.728], [4.668, 9.633, 20.859], [4.44, 7.902, 15.201], [0.783, 1.219, 11.885], [5.666, 9.773, 17.659], [10.253, 4.279, 16.418], [7.437, 0.887, 22.618], [2.139, 9.631, 20.652], [0.897, 2.633, 22.241], [7.437, 7.889, 22.63], [0.505, 9.776, 17.032], [7.437, 4.382, 22.624], [4.994, 4.387, 22.667], [4.513, 0.817, 17.238], [4.994, 7.881, 22.67], [4.672, 2.635, 20.854], [3.609, 6.004, 17.057], [8.482, 1.022, 18.988], [8.715, 4.375, 19.091], [3.347, 4.312, 19.043], [0.922, 7.649, 18.194], [6.142, 2.634, 22.247], [9.916, 9.633, 20.861], [4.637, 4.134, 17.424], [1.354, 5.029, 15.385], [7.508, 2.829, 18.556], [4.995, 0.886, 22.67], [7.388, 6.142, 20.669], [6.141, 9.633, 22.25], [9.665, 3.859, 14.5], [0.755, 0.914, 18.868], [8.542, 2.914, 13.239], [0.892, 6.134, 22.243], [1.85, 2.638, 18.521], [9.758, 0.924, 17.416], [8.56, 9.861, 16.776], [3.554, 7.884, 21.138], [6.136, 6.134, 22.25], [0.938, 4.528, 18.204], [8.697, 2.717, 16.952], [8.801, 7.885, 21.152], [3.166, 9.749, 16.798], [7.387, 9.635, 20.665], [7.73, 6.111, 18.495], [4.671, 6.136, 20.85], [10.249, 4.387, 22.672], [5.763, 2.292, 17.698], [2.19, 7.887, 22.616], [3.317, 0.819, 18.95], [9.917, 6.137, 20.857], [2.156, 6.111, 18.547], [4.712, 8.047, 17.194], [0.656, 2.391, 16.78], [3.557, 4.385, 21.135], [3.397, 7.948, 18.911], [3.23, 2.604, 17.059], [2.144, 2.636, 20.652], [6.342, 7.054, 17.456], [2.19, 4.381, 22.61], [1.922, 9.646, 18.471], [3.559, 0.884, 21.136], [8.805, 4.386, 21.15], [10.25, 0.885, 22.67], [9.92, 2.637, 20.858], [0.896, 9.631, 22.242], [8.65, 7.902, 18.906], [8.807, 0.885, 21.147], [2.19, 0.882, 22.606], [1.878, 7.852, 14.345], [9.7, 8.171, 17.086], [2.141, 6.14, 20.657], [10.248, 7.882, 22.674], [7.392, 2.64, 20.663], [4.698, 1.276, 15.164], [6.288, 4.59, 18.415], [8.686, 9.846, 14.86], [9.743, 8.104, 15.028], [8.881, 4.142, 10.386], [0.223, 9.402, 13.005], [3.276, 6.035, 14.71], [0.402, 5.003, 13.794], [3.233, 9.692, 14.416], [6.878, 2.675, 14.214], [2.024, 2.202, 15.484], [7.378, 9.663, 18.61], [9.174, 6.033, 16.977], [4.904, 7.858, 12.493]]}, "structure_after_r2SCAN": {"cell_angstrom": [10.5, 10.5, 28.0], "elements": "O O O O Si O O Si Si Si O O Si O O O O Si Si O O O O O Si Si O Si O O O O O Si Si Si O Si Si Si Si O O O O O O Si O O O O O O O O O O Si Si Si O O Si O O Si O O O Si O O O O O Hf O O Hf O O O O Hf O O O O O O O Hf O Hf O Hf O O Hf O O Hf Hf Hf Hf O Hf Hf O O Hf O O Hf O O O O O O Hf Hf O Hf O O O O O Hf Hf Hf O O Hf O Hf O O Hf O O O O O Li O Li O Eu Li Eu O Li Li O Li", "tags": "10110100000110001001000101100101011111111000110110010101111011101001000121111222212212211111221112221112111221121212212121112112121222221221122211111111111111", "positions_angstrom": [[3.358, 3.964, 11.353], [8.428, 9.501, 7.472], [1.338, 2.484, 9.58], [0.273, 6.798, 12.862], [6.46, 1.243, 5.996], [8.709, 7.927, 11.905], [7.334, 5.438, 5.713], [0.918, 10.482, 6.51], [5.293, 10.36, 8.241], [8.407, 6.592, 6.171], [3.147, 2.494, 6.079], [6.432, 9.241, 11.938], [7.814, 9.068, 11.126], [2.041, 4.934, 6.049], [6.105, 4.55, 7.963], [6.341, 0.931, 7.588], [5.22, 10.316, 9.839], [0.314, 2.493, 8.323], [7.405, 8.448, 8.168], [2.177, 10.441, 9.881], [0.814, 1.424, 7.233], [8.409, 8.034, 5.341], [5.873, 8.886, 7.779], [4.75, 5.526, 9.889], [0.693, 5.272, 6.917], [5.255, 10.396, 11.475], [3.397, 1.574, 11.245], [3.574, 0.929, 6.124], [9.287, 2.164, 8.716], [5.3, 2.973, 10.036], [3.861, 0.274, 7.6], [4.084, 9.651, 12.294], [2.281, 0.068, 5.612], [0.916, 9.637, 9.305], [0.676, 8.132, 13.774], [9.481, 6.468, 11.881], [4.132, 6.344, 12.396], [0.986, 6.608, 9.704], [9.136, 1.257, 10.158], [5.665, 2.895, 14.368], [0.686, 0.665, 13.283], [7.872, 6.982, 7.663], [10.147, 10.115, 5.562], [5.003, 0.852, 5.326], [8.133, 0.143, 10.828], [0.774, 8.185, 9.944], [0.218, 3.897, 7.582], [4.555, 2.686, 11.539], [9.72, 1.18, 13.797], [9.927, 5.966, 6.146], [1.153, 6.205, 8.145], [5.382, 4.255, 15.294], [7.592, 0.254, 5.336], [1.899, 0.974, 14.292], [3.555, 4.084, 8.09], [5.677, 1.376, 11.924], [2.242, 6.156, 10.563], [4.837, 3.325, 13.056], [1.966, 1.379, 10.618], [6.264, 4.364, 6.331], [3.646, 5.523, 11.093], [10.228, 0.123, 9.738], [10.094, 6.015, 10.387], [4.898, 4.13, 9.003], [9.051, 2.499, 11.216], [6.743, 2.852, 5.881], [3.355, 4.049, 6.464], [8.748, 5.078, 12.263], [0.94, 9.397, 7.714], [4.732, 4.597, 5.776], [8.635, 9.6, 5.863], [7.579, 8.343, 9.731], [5.334, 9.87, 20.68], [4.877, 8.086, 15.069], [0.912, 1.386, 11.85], [6.269, 9.987, 17.406], [10.778, 4.451, 16.312], [8.103, 1.124, 22.44], [2.805, 9.868, 20.474], [1.563, 2.87, 22.062], [8.103, 8.126, 22.451], [1.112, 9.979, 16.876], [8.103, 4.619, 22.446], [5.66, 4.624, 22.488], [5.097, 1.033, 17.094], [5.66, 8.118, 22.491], [5.338, 2.872, 20.675], [4.206, 6.197, 16.945], [9.141, 1.276, 18.845], [9.341, 4.59, 18.911], [3.978, 4.546, 18.901], [1.557, 7.876, 18.042], [6.808, 2.871, 22.068], [10.582, 9.87, 20.683], [5.238, 4.341, 17.306], [1.868, 5.077, 15.228], [8.116, 3.045, 18.397], [5.661, 1.123, 22.491], [8.054, 6.379, 20.491], [6.807, 9.87, 22.072], [10.144, 4.001, 14.403], [1.392, 1.12, 18.706], [8.936, 3.056, 13.224], [1.558, 6.371, 22.064], [2.452, 2.871, 18.376], [10.379, 1.13, 17.27], [9.153, 10.07, 16.733], [4.22, 8.121, 20.96], [6.802, 6.372, 22.072], [1.565, 4.764, 18.051], [9.269, 2.903, 16.788], [9.467, 8.122, 20.973], [3.75, 9.963, 16.709], [8.053, 9.872, 20.487], [8.339, 6.327, 18.325], [5.337, 6.373, 20.672], [10.915, 4.624, 22.493], [6.346, 2.498, 17.588], [2.856, 8.124, 22.438], [3.95, 1.048, 18.807], [10.583, 6.374, 20.679], [2.769, 6.334, 18.406], [5.3, 8.258, 17.022], [1.234, 2.626, 16.68], [4.223, 4.622, 20.956], [4.038, 8.167, 18.759], [3.818, 2.84, 16.937], [2.81, 2.873, 20.474], [6.934, 7.278, 17.309], [2.856, 4.618, 22.431], [2.528, 9.864, 18.336], [4.225, 1.121, 20.957], [9.471, 4.623, 20.971], [10.916, 1.122, 22.491], [10.586, 2.874, 20.679], [1.562, 9.868, 22.064], [9.284, 8.102, 18.759], [9.473, 1.122, 20.968], [2.856, 1.119, 22.428], [2.182, 7.912, 14.319], [10.303, 8.388, 16.971], [2.807, 6.377, 20.478], [10.914, 8.119, 22.495], [8.058, 2.877, 20.485], [5.103, 1.494, 15.049], [6.932, 4.803, 18.209], [8.972, 10.028, 14.854], [10.081, 8.308, 14.939], [8.922, 4.27, 10.418], [0.651, 9.546, 12.946], [3.762, 6.106, 14.607], [0.904, 5.102, 13.622], [3.465, 9.82, 14.385], [7.258, 2.825, 14.105], [2.535, 2.517, 15.308], [7.992, 9.887, 18.424], [9.783, 6.25, 16.84], [5.036, 7.963, 12.376]]}, "run_times": ["melt and quench of 2 cells with the learned potential PET-MAD, 64 runs (158 atoms): 2,385 to 8,023 s each on 4 vCPUs (AMD EPYC, Intel Xeon).", "r²SCAN relaxation in VASP, 128 runs (158 atoms): 841 to 3,343 s each on 16 vCPUs (AMD EPYC, Intel Xeon).", "HSE06 single point in VASP, 4 runs (158 atoms): 1,158 to 1,667 s each on 16 vCPUs (AMD EPYC, Intel Xeon)."]}